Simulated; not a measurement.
{"material": "amorphous In₅₆Sn₃₇Ge₇ oxide", "nominal_atomic_percent": {"Ge": 2.57, "In": 20.59, "O": 63.24, "Sn": 13.6}, "how_its_cells_were_made": "The learned potential PET-MAD-S 1.6 cooled 6 melts of about 99 atoms (starting temperature 3600 to 3800 K) at 79 to 84 K/ps, with its pressure corrected to DFT's, to 45% of their starting temperature, and then to 300 K in a few ps. VASP, in r²SCAN+rVV10 without spin, then relaxed each glass's atoms and volume at 0 K. Springs kept the hot anions from pairing. So fast a quench leaves more disorder than a real glass has, and the composition may really crystallise or unmix.", "cell": "Number 1 of 6. One cell's values scatter about the glass's.", "atoms_in_the_cell": {"Ge": 3, "In": 20, "O": 62, "Sn": 13}, "structure": {"method": "A learned potential's quench, last relaxed in r²SCAN+rVV10 by our DFT code.", "cubic_cell_side_angstrom": 10.83, "positions_angstrom": {"Ge": [[9.71, 3.62, 2.17], [6.81, 0.59, 1.86], [0.01, 5.95, 4.06]], "In": [[2.7, 4.01, 4.52], [3.95, 0.5, 0.72], [2.12, 7.44, 6.39], [3.43, 8.05, 9.29], [1.19, 9.82, 0.28], [4.98, 3.32, 2.58], [9.4, 3.49, 8.24], [5.29, 3.78, 7.29], [7.7, 2.86, 4.64], [1.12, 5.7, 9.41], [6.92, 5.73, 1.93], [1.79, 3.29, 7.37], [4.69, 0.52, 8.48], [7.0, 2.96, 10.55], [4.98, 0.76, 4.91], [9.84, 7.62, 1.15], [7.57, 0.51, 7.15], [5.8, 8.44, 6.61], [7.6, 8.56, 3.56], [9.28, 0.65, 10.03]], "O": [[8.31, 6.86, 8.14], [3.45, 4.14, 6.46], [3.1, 2.54, 0.83], [6.57, 1.3, 3.49], [8.22, 1.8, 8.61], [0.61, 0.57, 3.78], [2.63, 5.44, 0.12], [1.07, 3.0, 5.33], [10.72, 0.7, 0.87], [3.48, 10.11, 4.4], [8.58, 9.08, 10.41], [5.53, 1.75, 1.19], [8.84, 1.37, 5.65], [6.19, 2.22, 6.16], [4.79, 5.13, 9.03], [7.34, 7.63, 5.5], [5.55, 4.36, 0.77], [6.7, 10.67, 9.18], [6.32, 5.6, 7.01], [9.24, 2.12, 3.05], [5.85, 7.33, 2.83], [2.9, 8.03, 2.81], [5.58, 7.95, 8.65], [7.65, 4.4, 9.24], [6.65, 7.07, 0.01], [1.49, 5.75, 4.95], [0.27, 1.77, 7.61], [8.12, 10.16, 2.12], [10.8, 10.02, 9.27], [5.6, 10.53, 6.76], [0.53, 3.57, 1.6], [4.13, 7.57, 5.66], [10.45, 7.03, 10.12], [4.32, 9.87, 10.03], [6.0, 9.6, 4.41], [6.6, 4.29, 3.54], [3.89, 2.33, 4.0], [7.92, 1.36, 0.64], [8.77, 9.53, 7.24], [9.72, 6.85, 5.1], [2.18, 7.96, 0.18], [5.78, 10.02, 1.3], [8.63, 4.1, 6.23], [10.23, 2.64, 10.04], [5.12, 2.52, 9.24], [2.43, 10.59, 1.8], [3.03, 1.28, 7.43], [1.05, 8.39, 4.76], [8.39, 4.24, 1.2], [2.1, 3.54, 9.44], [0.09, 7.83, 7.33], [2.05, 0.66, 10.0], [0.49, 6.45, 2.38], [2.64, 9.27, 7.78], [9.81, 4.58, 3.68], [8.49, 7.02, 2.47], [9.25, 9.72, 4.28], [2.55, 6.54, 8.2], [0.18, 4.71, 7.87], [0.09, 9.22, 2.07], [0.55, 10.46, 6.28], [3.44, 5.01, 2.82]], "Sn": [[4.54, 8.36, 3.87], [2.43, 6.43, 1.78], [9.83, 0.17, 2.65], [10.15, 8.88, 5.79], [10.8, 1.42, 5.56], [1.14, 2.36, 0.11], [1.77, 9.73, 3.47], [6.43, 9.11, 10.38], [3.92, 3.92, 10.35], [1.5, 0.08, 8.02], [6.57, 6.09, 9.04], [8.17, 6.01, 6.25], [9.59, 8.34, 8.76]]}}, "density": {"method": "The volume that VASP's r²SCAN+rVV10 gave after the learned potential's quench.", "known_error": "It was 4% from the measured density (root mean square) in 45 oxide glasses and dense films.", "g_per_cm3": 6.6}, "thermal_conductivity": {"method": "Calculated by the harmonic theory of Allen and Feldman, in r²SCAN+rVV10 without spin, by our plane-wave PAW DFT code. That relaxed the cell's atoms again at its volume, to 0.003 eV/Å, and found its force constants by perturbation theory, at 500 eV and Γ. They were interpolated to 4×4×4 wavevectors, with the long-ranged forces of the Born charges. A mode's diffusivity sums its couplings to the others by the heat flux, and we gave that sum's delta function a Gaussian's standard deviation of 1.1 meV, which is four spacings of the lower half of the modes. The modes have Bose–Einstein statistics, and the structure is frozen at every temperature. Anharmonicity, the long free paths of sound waves, any electrons' heat and a film's interfaces are left out.", "known_error": "It usually reads low, and it failed its check on films. For about 55 bulk oxide glasses at room temperature, it gave a median 0.8 of the measured value, and 0.65 to 1.1 for eight in ten. About a quarter of those were measured as diffusivities, which we multiplied by our own heat capacities. For 19 oxide and nitride films the median was 0.8 too, but that range was 0.5 to 1.6, and it predicted the changes between one laboratory's films no better than assuming none. In–Zn and In–Ga–Zn oxides read 0.45 to 0.75, and no oxide of Hf or Zr could be checked. Other temperatures are nearly unchecked, and the cold values can be much lower still, as Si₃N₄'s was at 100 K.", "at_300_k_w_per_m_k": 0.762, "along_x_y_and_z_at_300_k_w_per_m_k": [0.747, 0.759, 0.781], "by_temperature_w_per_m_k": {"100 K": 0.429, "150 K": 0.562, "200 K": 0.654, "250 K": 0.718, "300 K": 0.762, "400 K": 0.817, "500 K": 0.846, "600 K": 0.864}}, "dielectric_response": {"method": "Perturbation theory in r²SCAN+rVV10 by our DFT code, on a shifted 2×2×2 mesh, with the ions' part from the harmonic modes at Γ. One soft mode can dominate that part in a cell.", "known_error": "These weren't themselves checked against measurements. In 356 oxide cells both constants were a median 2% above those of a method in VASP, whose static constant erred by about 25% against measured oxides. That one was 1.6 to 1.8 times too high for five of nine films with much La or Zr, and only 0.4 to 0.6 of the four highest measured constants, those of Nb₂O₅, SrTa₂O₆, LaLuO₃ and a bismuth borate.", "electronic_dielectric_constant": 4.33, "static_dielectric_constant": 14.5, "mean_born_charges_e": {"Ge": 3.62, "In": 3.33, "O": -2.09, "Sn": 4.02}}, "run_times": ["r²SCAN+rVV10 relaxation, perturbation theory with a field and Allen–Feldman sums in our DFT code (98 atoms): 695 s on 16 vCPUs (AMD EPYC)."]}